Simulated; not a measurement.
{"formula": "La2PdCu", "space_group": "Amm2", "property": "surface energy and work function", "of": {"face": "(0 1 1)", "terminations": ["half a plane of La, with La at 1.01 Å and Pd at 2.10 Å beneath it as cut", "half a plane of La, with Cu at 1.09 Å beneath it as cut"]}, "method": {"name": "r²SCAN on a slab", "program": "dft", "known_error": "In our r²SCAN tests, work functions were 0.2 eV too low on average and up to 0.7 (37 faces of 16 crystals), and five elements' mean surface energies within 21% of measurement; compounds' are untested."}, "notes": ["The surface stress is rough: in our test on one face of a metal, it went from 0.8 to 1.9 N/m with the mesh and the thickness.", "The cut leaves half of one plane on each side, and a face that ends in a whole plane can have very different values.", "The slab's two sides differ, so its energy and stress are their means, and any pair of numbers is in the order of the terminations.", "The slab is bare and stoichiometric. A learned potential (PET-OMat) chose its cut and starting positions, from which r²SCAN relaxed it, with its middle held. A reconstruction may have been missed, and no other thickness was tried."], "values": {"mean_surface_energy_J_per_m2": 1.05, "work_function_eV": [2.62, 2.76], "mean_tensile_surface_stress_averaged_over_directions_N_per_m": 1.1, "outer_atoms_move_out_from_slab_middle_A": [{"La": -0.27}, {"La": -0.22}]}, "structure": {"cell": {"a": 4.638, "b": 3.982, "c": 11.05}, "sites": [["La", "2a", 0, 0, 0], ["La", "2b", 0.5, 0, 0.2704], ["Pd", "2a", 0, 0, 0.7096], ["Cu", "2b", 0.5, 0, 0.56]], "relaxed_in": "r²SCAN", "starting_structure": "a calculated one from the Open Quantum Materials Database", "slab": {"atoms": 32, "thickness_A": 15.0, "surface_cell": {"a": 4.64, "b": 11.75, "gamma": 90.0}}}, "ground_state": {"method": "r²SCAN", "program": "dft", "energy_above_hull_meV_per_atom": 16, "magnetic_order": "none"}, "notes_on_the_results": {"notes": ["The cut breaks 18.4 La–La (3.78 to 3.98 Å), 12.8 La–Cu (3.06 to 3.20 Å) and 11.0 La–Pd (3.05 to 3.13 Å) bonds per nm², for the two new faces together.", "Another cut of this face gives 1.05 J/m², as the mean of its two sides."]}, "run_times": {"this_property": ["The learned potential PET-OMat, first guess at the structure, which DFT may not use (4 atoms): 7 s on 4 vCPUs (AMD EPYC).", "The learned potential PET-OMat, screening and relaxations of candidate slabs, 3 runs (at most 112 atoms): from 28 s (1 face) to 89 s (13 faces) on 16 vCPUs, summing to 2.7 min.", "r²SCAN relaxation in a fixed cell, 4 runs (cell with vacuum): from 34 s (12 atoms, 80 k-points, 5 steps) to 5.1 min (32 atoms, 32 k-points, 6 steps) on 16 vCPUs (Intel Xeon), summing to 7.3 min.", "r²SCAN single point, 5 runs: from 40 s (12 atoms, 168 k-points, cell with vacuum) to 2.4 min (32 atoms, 60 k-points, cell with vacuum) on 16 vCPUs (Intel Xeon), summing to 6.0 min.", "r²SCAN single point, 3 runs (4 atoms): from 61 s (14×14×14 k-mesh) to 1.8 min (2,016 k-points) on 4 vCPUs (Intel Xeon), summing to 4.2 min.", "Together these used 4.6 vCPU-hours.", "These runs were for 4 cuts of its faces together."]}}